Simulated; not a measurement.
{"formula": "MgCd2O3", "space_group": "Cmc2_1", "property": "Raman spectrum", "method": {"name": "harmonic modes at Γ, from force constants, Born charges and Raman tensors by perturbation theory in r²SCAN, with Placzek's formula for a powder's areas at 532 nm and 300 K, off resonance", "program": "The DFT code, with our own scripts for the modes, their symmetries and their areas", "known_error": "In our tests on 40 insulators, half of 110 measured Raman lines were met within 1.4%, and nine in ten within 7%; the line of largest area was the one that is measured strongest in 8 of 10 crystals (whose spectra we took from memory), and no efficiency was set against a measured one."}, "notes": ["Strongest means of largest area. Widths aren't calculated, and a narrow line may stand taller.", "Only a few kinds of bond are examined in naming a mode's motion, so it may also stretch others.", "Stability away from Γ wasn't calculated.", "The remaining notes are on the crystal's structure and ground state.", "The gap of an oxide of Zn, Cd, In or tetravalent Sn in r²SCAN is often half the real one."], "caution": "Some of these results are doubtful; see the notes after them.", "values": {"lines_allowed_by_symmetry": 33, "strongest_line_cm-1": 72, "strongest_line_percent_of_area": 14, "strongest_line_efficiency_1e-9_per_cm_per_sr": 22, "total_efficiency_1e-9_per_cm_per_sr": 160, "lines": [{"frequency_cm-1": 72, "symmetry": "A2", "area_percent_of_strongest": 100, "kinetic_energy_and_motion": "Cd 88%"}, {"frequency_cm-1": 75, "symmetry": "A1", "area_percent_of_strongest": 68, "kinetic_energy_and_motion": "Cd 85%"}, {"frequency_cm-1": 97, "symmetry": "B1", "area_percent_of_strongest": 3, "kinetic_energy_and_motion": "Cd 95%"}, {"frequency_cm-1": 98, "symmetry": "A2", "area_percent_of_strongest": 4, "kinetic_energy_and_motion": "Cd 95%"}, {"frequency_cm-1": 108, "symmetry": "B2", "area_percent_of_strongest": 7, "kinetic_energy_and_motion": "Cd 87%"}, {"frequency_cm-1": 118, "symmetry": "A2", "area_percent_of_strongest": 23, "kinetic_energy_and_motion": "Cd 88%"}, {"frequency_cm-1": 132, "symmetry": "B2", "area_percent_of_strongest": 4, "kinetic_energy_and_motion": "Cd 90%"}, {"frequency_cm-1": 134, "symmetry": "A1", "area_percent_of_strongest": 52, "kinetic_energy_and_motion": "Cd 90%"}, {"frequency_cm-1": 142, "symmetry": "B1", "area_percent_of_strongest": 4, "kinetic_energy_and_motion": "Cd 96%"}, {"frequency_cm-1": 195, "symmetry": "A1", "area_percent_of_strongest": 74, "kinetic_energy_and_motion": "Mg 44%, O 32%, Cd 25%"}, {"frequency_cm-1": 241, "symmetry": "B2", "area_percent_of_strongest": 6, "kinetic_energy_and_motion": "Mg 43%, O 29%, Cd 28%"}, {"frequency_cm-1": 258, "symmetry": "B1", "area_percent_of_strongest": 4, "kinetic_energy_and_motion": "Mg 43%, O 34%, Cd 23%"}, {"frequency_cm-1": 270, "symmetry": "A2", "area_percent_of_strongest": 9, "kinetic_energy_and_motion": "Mg 56%, O 30%"}, {"frequency_cm-1": 298, "symmetry": "A1", "area_percent_of_strongest": 1, "kinetic_energy_and_motion": "Mg 52%, O 35%"}, {"frequency_cm-1": 334, "symmetry": "B2", "area_percent_of_strongest": 6, "kinetic_energy_and_motion": "Mg 51%, O 39%"}, {"frequency_cm-1": 335, "symmetry": "A1", "area_percent_of_strongest": 12, "kinetic_energy_and_motion": "O 84%"}, {"frequency_cm-1": 353, "symmetry": "A2", "area_percent_of_strongest": 18, "kinetic_energy_and_motion": "O 93%"}, {"frequency_cm-1": 358, "symmetry": "B1", "area_percent_of_strongest": 20, "kinetic_energy_and_motion": "O 94%"}, {"frequency_cm-1": 394, "symmetry": "B2", "area_percent_of_strongest": 3, "kinetic_energy_and_motion": "O 83%"}, {"frequency_cm-1": 401, "symmetry": "A2", "area_percent_of_strongest": 77, "kinetic_energy_and_motion": "O 92%"}, {"frequency_cm-1": 416, "symmetry": "B2", "area_percent_of_strongest": 7, "kinetic_energy_and_motion": "O 82%, Mg 17%"}, {"frequency_cm-1": 422, "symmetry": "A1", "area_percent_of_strongest": 78, "kinetic_energy_and_motion": "O 79%, Mg 17%"}, {"frequency_cm-1": 423, "symmetry": "B1", "area_percent_of_strongest": 19, "kinetic_energy_and_motion": "O 82%"}, {"frequency_cm-1": 448, "symmetry": "A2", "area_percent_of_strongest": 1, "kinetic_energy_and_motion": "O 99%"}, {"frequency_cm-1": 450, "symmetry": "B1", "area_percent_of_strongest": 8, "kinetic_energy_and_motion": "O 96%"}, {"frequency_cm-1": 464, "symmetry": "A1", "area_percent_of_strongest": 38, "kinetic_energy_and_motion": "O 88%"}, {"frequency_cm-1": 492, "symmetry": "B2", "area_percent_of_strongest": 9, "kinetic_energy_and_motion": "O 76%, Mg 22%; stretches Mg–O"}, {"frequency_cm-1": 519, "symmetry": "B2", "area_percent_of_strongest": 2, "kinetic_energy_and_motion": "O 86%; stretches Mg–O"}, {"frequency_cm-1": 522, "symmetry": "A2", "area_percent_of_strongest": 14, "kinetic_energy_and_motion": "O 64%, Mg 35%; stretches Mg–O"}, {"frequency_cm-1": 528, "symmetry": "B1", "area_percent_of_strongest": 2, "kinetic_energy_and_motion": "O 69%, Mg 31%; stretches Mg–O"}, {"frequency_cm-1": 531, "symmetry": "A1", "area_percent_of_strongest": 5, "kinetic_energy_and_motion": "O 80%, Mg 20%; stretches Mg–O"}, {"frequency_cm-1": 543, "symmetry": "B2", "area_percent_of_strongest": 4, "kinetic_energy_and_motion": "O 74%, Mg 26%; stretches Mg–O"}, {"frequency_cm-1": 549, "symmetry": "A1", "area_percent_of_strongest": 13, "kinetic_energy_and_motion": "O 70%, Mg 30%; stretches Mg–O"}], "optical_modes_by_where_symmetry_allows_them": {"Raman": "8A2", "Raman and infrared": "9A1 + 7B1 + 9B2"}, "mean_electronic_permittivity": 4.28}, "structure": {"cell": {"a": 10.557, "b": 6.084, "c": 5.445}, "sites": [["Mg", "4a", 0, 0.1609, 0], ["Cd", "8b", 0.1628, 0.3277, 0.4904], ["O", "4a", 0, 0.1365, 0.3602], ["O", "8b", 0.1534, 0.3209, 0.9004]], "relaxed_in": "r²SCAN", "starting_structure": "a calculated one from the Alexandria database"}, "ground_state": {"method": "r²SCAN", "program": "dft", "energy_above_hull_meV_per_atom": 85, "magnetic_order": "none"}, "notes_on_the_results": {"notes": ["The line at 422 cm⁻¹ is 78% as strong as the strongest, so the calculation's error could make them change places.", "With a least direct gap of only 1.30 eV in r²SCAN, the Raman strengths are rough, and in our test a gap of 1.2 eV gave ZnO the wrong strongest line. They grow fast as a gap narrows, so any error in the gap shows in them, and a laser of 2.33 eV that is near the real gap, or above it, gives other strengths, by resonance.", "Polar modes are given at their transverse frequencies, with only the Raman area that is scattered within about 15 cm⁻¹ of those. Their longitudinal and oblique waves scatter at other frequencies, up to 601 cm⁻¹, and are left out of the lines, the total and the shares."]}, "run_times": {"this_property": ["r²SCAN DFPT Γ-point phonons, permittivity and Born charges with their ground state (12 atoms, 120 k-points, further k-points of its own for the field's response): 1.7 min on 16 vCPUs (AMD EPYC).", "r²SCAN DFPT Raman tensors and χ⁽²⁾ with their ground state (12 atoms, 80 k-points, 252-point k-mesh for the density and further k-points of its own for the field's response): 6.5 min on 16 vCPUs (AMD EPYC).", "Together these used 2.2 vCPU-hours."]}}